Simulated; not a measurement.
{"material": "amorphous SiO₂/largely crystalline HfO₂ with an oxide layer of 50% Gd and 50% Tm", "family": "dipole layers between amorphous silica and largely crystalline hafnia", "design": {"dopant": "Tm", "codopant": "Gd", "share": 50}, "added_cations_1e14_per_cm2": {"Gd": 3.63, "Tm": 3.63}, "method": "Learned potentials made this structure. NEP89 quenched the two films, and PET-MAD relaxed them, and then, with every mass set to 25 u, melted the middle of the stack at 5000 K, held it at 3200 K for 4.5 ps, cooled it to 1400 K in 9 ps and then to 100 K, and relaxed it. r²SCAN in VASP at 420 eV (PAW, Γ point, dipole correction) then relaxed it for up to 12 steps, towards 0.12 eV/Å. Atoms tagged 0 stayed where the potentials put them, and those tagged 2 moved as one body. A threshold shift is the vacuum step of a blank, which is the same stack with a layer of HfO₂, less this stack's. The learned potential is poor for open 4f shells, so it melted Y in place of Gd, and only the DFT relaxation tells the two apart. There Gd is trivalent, with its 4f electrons held in the core, so their levels are left out of the gap. The learned potential is poor for open 4f shells, so it melted Lu in place of Tm, and only the DFT relaxation tells the two apart. There Tm is trivalent, with its 4f electrons held in the core, so their levels are left out of the gap. Our DFT code has no PAW file of Eu, Gd or Yb with 4f in the core, so VASP calculated these cells. The undoped ones are our DFT code's.", "check_against_measurements": "This method missed its check: for six elements, differences between mean shifts were 0.32 V off, where 0.25 was allowed and predicting no change gives 0.44. That supports a large change's direction, and not its size. The other quantities are unchecked. Measured with Gd alone, in other stacks: about −0.35 V from a cap of unknown dose, though +0.11 V without the gate's silicon overlayer (Caraveo-Frescas et al., Applied Physics Letters, 2012). No measured shift was compared for Tm.", "limits": "There is no silicon channel, gate metal or fixed charge, and the layer was put at the interface by hand. The potentials have no explicit long-range electrostatics. PET-MAD's energies favour large dipoles more than r²SCAN's do, so it probably exaggerates differences between layers. The slab's free faces can set its gap. The melt's height is fixed by an assumed volume for each oxide, which the added thickness mostly repeats.", "note": "This is one small glass. Its step scatters from glass to glass by 0.6 to 1.2 V, depending on the layer, so only the mean of many is a prediction. A state's shares are of its weight inside VASP's PAW spheres, and another division would give other shares.", "caution": "Some of these results are doubtful; see the notes after them.", "zero_of_the_shifts": "The blank only adds HfO₂ to HfO₂, which should shift nothing, yet its vacuum step lies 0.26 ± 0.05 V from that of the stack with no layer, for an unknown cause. So the zero of these shifts is unsure by about that much, and those from the blank were mostly more negative than the measured ones.", "threshold_shift_of_all_cells_V": {"mean": -0.281, "standard_error": 0.082, "cells": 128, "mean_from_the_stack_with_no_layer": -0.016}, "r2SCAN": {"vacuum_step_hafnia_less_silica_eV": -0.602, "slab_gap_eV": 4.07, "highest_filled_state_shares": {"O": 0.86, "Si": 0.0, "Hf": 0.05, "Tm": 0.05, "Gd": 0.04}, "lowest_empty_state_shares": {"O": 0.43, "Si": 0.21, "Hf": 0.01, "Tm": 0.23, "Gd": 0.12}, "threshold_shift_V": -1.223, "largest_force_left_eV_per_angstrom": 0.576, "dopants": {"Gd": {"effective_coordination_number": 5.22, "oxygen_bond_angstrom": 2.265, "share_of_its_oxygens_on_Si": 0.41, "share_of_its_oxygens_on_Hf": 0.41}, "Tm": {"effective_coordination_number": 4.49, "oxygen_bond_angstrom": 2.181, "share_of_its_oxygens_on_Si": 0.44, "share_of_its_oxygens_on_Hf": 0.39}}, "Si_O_Si_bridges": 43, "oxygens_on_one_Si": 10, "O_O_bonds": 0}, "structure_from_the_learned_potentials": {"cell_angstrom": [10.5, 10.5, 29.0], "elements": "O Si O O O O O O Si Si O O O Si O O O Si O O Si O O O Si Si O Si Si Si Si O O O O O O Si Si O Si O Si O O O O O Si Si O O O Si O O O Si O O Si O Si O O Si Si O O O O O Hf O O O Hf O O O O O O O O O Hf O Hf O O O O O O O Hf O O O O O Hf O Hf O O O Hf O Hf Hf Hf O O O Hf O Hf Hf O O O Hf Hf O Hf O Hf O O Hf O O O Hf O Hf Hf Hf O Hf O O Tm Gd O O O Tm O Gd Gd Gd O O O O O O Tm Tm O O", "tags": "11000011000111110101000110110001100010001001010111000100100101010110100021211122221122221212212211122111121222221212111121122122212211111212211111111111111111111111", "positions_angstrom": [[8.164, 3.89, 11.632], [0.571, 1.561, 9.184], [7.84, 9.416, 5.573], [8.157, 5.403, 7.362], [1.144, 0.239, 5.82], [3.814, 4.537, 5.56], [7.14, 8.729, 10.066], [7.214, 0.803, 9.378], [5.002, 1.686, 6.096], [2.759, 5.348, 6.523], [5.724, 2.92, 5.35], [3.74, 1.278, 11.919], [4.994, 10.249, 10.168], [5.139, 1.067, 11.176], [5.86, 4.889, 12.241], [3.742, 6.412, 12.162], [7.448, 3.324, 8.871], [7.448, 5.242, 12.29], [1.737, 1.59, 7.942], [9.802, 2.348, 10.063], [8.158, 5.497, 5.735], [0.932, 2.723, 5.622], [3.029, 6.828, 5.942], [9.482, 4.895, 9.675], [8.33, 8.099, 11.002], [9.995, 9.21, 8.626], [9.68, 8.521, 10.083], [9.593, 3.802, 10.875], [6.322, 9.556, 6.139], [4.019, 7.942, 6.557], [8.679, 4.283, 8.413], [5.007, 5.495, 9.957], [7.926, 6.564, 11.346], [1.177, 5.092, 6.422], [6.14, 9.698, 7.757], [0.122, 8.522, 5.577], [0.122, 3.627, 14.655], [4.744, 5.787, 8.419], [5.435, 4.437, 5.804], [9.903, 0.354, 8.675], [4.418, 5.149, 11.476], [5.652, 0.36, 5.479], [0.051, 3.935, 6.2], [3.343, 3.846, 11.455], [9.838, 3.474, 7.594], [5.338, 2.377, 10.181], [8.956, 8.503, 7.613], [9.539, 1.76, 13.096], [0.217, 2.889, 13.286], [6.338, 2.172, 8.941], [4.578, 7.365, 7.994], [5.369, 8.294, 5.725], [9.338, 4.465, 5.246], [5.452, 9.743, 15.136], [8.583, 6.984, 5.335], [2.973, 9.179, 6.467], [0.254, 3.923, 11.963], [1.333, 9.26, 6.424], [5.412, 1.902, 7.641], [1.67, 1.777, 10.404], [9.041, 8.372, 5.991], [6.422, 0.924, 12.098], [1.845, 1.586, 6.322], [8.492, 8.987, 12.345], [5.596, 4.886, 7.366], [2.602, 2.396, 11.644], [6.323, 9.882, 9.322], [3.397, 1.702, 5.913], [2.534, 2.112, 16.45], [3.217, 5.222, 8.106], [0.969, 8.95, 7.98], [6.674, 5.241, 5.105], [6.51, 7.767, 23.468], [1.378, 2.352, 19.516], [10.466, 6.028, 23.842], [1.399, 6.032, 20.103], [8.107, 9.559, 18.454], [4.12, 2.594, 20.192], [2.408, 9.524, 23.889], [5.213, 9.516, 23.838], [2.727, 4.269, 22.065], [0.008, 4.28, 21.878], [4.135, 9.412, 20.177], [6.961, 0.79, 18.142], [2.409, 6.018, 23.883], [7.983, 0.77, 22.077], [6.509, 0.767, 23.465], [7.655, 9.52, 23.895], [0.254, 4.308, 19.65], [0.014, 0.771, 21.881], [7.029, 4.3, 18.312], [10.459, 2.531, 23.832], [2.733, 0.769, 22.074], [9.559, 7.814, 18.287], [5.264, 7.761, 21.88], [7.986, 7.774, 22.084], [3.257, 9.355, 18.107], [4.299, 7.516, 18.303], [6.667, 9.592, 19.999], [5.256, 4.266, 21.872], [2.403, 2.523, 23.884], [1.422, 9.724, 19.382], [5.472, 0.8, 19.731], [9.52, 0.716, 18.136], [2.966, 2.698, 18.235], [0.016, 7.785, 21.889], [9.56, 4.59, 18.025], [7.98, 4.275, 22.072], [3.847, 6.018, 22.355], [7.65, 2.52, 23.883], [9.098, 6.024, 22.368], [1.259, 4.272, 23.462], [2.862, 5.973, 18.678], [5.262, 0.763, 21.877], [9.4, 9.525, 20.217], [5.212, 6.012, 23.834], [5.598, 7.827, 19.874], [8.533, 9.28, 16.379], [0.385, 7.832, 19.766], [8.098, 6.069, 18.55], [5.208, 2.519, 23.831], [7.672, 6.213, 16.408], [2.252, 9.621, 16.468], [1.265, 7.774, 23.472], [1.26, 0.773, 23.466], [4.1, 5.968, 20.289], [3.849, 9.52, 22.36], [7.655, 6.017, 23.893], [9.093, 2.524, 22.358], [6.948, 7.814, 18.287], [10.465, 9.532, 23.852], [3.843, 2.52, 22.354], [6.625, 2.48, 19.955], [6.698, 0.211, 14.897], [3.747, 6.64, 15.508], [8.076, 2.526, 18.382], [9.374, 2.618, 20.093], [6.505, 4.268, 23.46], [0.185, 0.762, 19.761], [9.102, 9.524, 22.372], [2.734, 7.772, 22.077], [5.552, 4.243, 19.78], [1.752, 7.615, 18.137], [9.387, 6.017, 20.212], [3.885, 7.662, 13.829], [5.546, 7.04, 16.526], [1.727, 2.201, 13.046], [7.988, 5.552, 13.764], [5.924, 8.162, 14.557], [2.176, 0.679, 15.052], [4.257, 4.383, 18.182], [8.409, 0.67, 11.664], [8.245, 7.677, 14.62], [0.28, 8.599, 16.451], [3.951, 0.787, 18.362], [5.047, 9.328, 16.678], [4.021, 9.897, 14.304], [8.418, 2.716, 16.384], [10.109, 6.934, 15.284], [1.711, 4.404, 18.183], [8.7, 0.803, 15.5], [9.248, 4.755, 15.767], [0.162, 10.496, 15.099], [6.641, 6.04, 20.044]]}, "structure_after_r2SCAN": {"cell_angstrom": [10.5, 10.5, 29.0], "elements": "O Si O O O O O O Si Si O O O Si O O O Si O O Si O O O Si Si O Si Si Si Si O O O O O O Si Si O Si O Si O O O O O Si Si O O O Si O O O Si O O Si O Si O O Si Si O O O O O Hf O O O Hf O O O O O O O O O Hf O Hf O O O O O O O Hf O O O O O Hf O Hf O O O Hf O Hf Hf Hf O O O Hf O Hf Hf O O O Hf Hf O Hf O Hf O O Hf O O O Hf O Hf Hf Hf O Hf O O Tm Gd O O O Tm O Gd Gd Gd O O O O O O Tm Tm O O", "tags": "11000011000111110101000110110001100010001001010111000100100101010110100021211122221122221212212211122111121222221212111121122122212211111212211111111111111111111111", "positions_angstrom": [[8.209, 3.879, 11.651], [0.548, 1.58, 9.174], [7.84, 9.416, 5.573], [8.157, 5.403, 7.362], [1.144, 0.239, 5.82], [3.814, 4.537, 5.56], [7.181, 8.749, 10.086], [7.205, 0.819, 9.373], [5.002, 1.686, 6.096], [2.759, 5.348, 6.523], [5.724, 2.92, 5.35], [3.639, 1.245, 11.825], [5.003, 10.218, 10.141], [5.046, 1.07, 11.094], [5.948, 4.929, 12.268], [3.857, 6.463, 12.175], [7.448, 3.324, 8.871], [7.545, 5.264, 12.289], [1.737, 1.59, 7.942], [9.833, 2.39, 10.027], [8.158, 5.497, 5.735], [0.932, 2.723, 5.622], [3.029, 6.828, 5.942], [9.476, 4.911, 9.669], [8.397, 8.073, 10.947], [9.995, 9.21, 8.626], [9.733, 8.431, 10.033], [9.62, 3.799, 10.854], [6.322, 9.556, 6.139], [4.019, 7.942, 6.557], [8.679, 4.283, 8.413], [5.054, 5.52, 9.952], [7.954, 6.55, 11.288], [1.177, 5.092, 6.422], [6.14, 9.698, 7.757], [0.122, 8.522, 5.577], [0.502, 3.896, 14.618], [4.744, 5.787, 8.419], [5.435, 4.437, 5.804], [9.903, 0.354, 8.675], [4.512, 5.185, 11.487], [5.652, 0.36, 5.479], [0.051, 3.935, 6.2], [3.433, 3.895, 11.448], [9.838, 3.474, 7.594], [5.272, 2.379, 10.119], [8.956, 8.503, 7.613], [9.675, 1.976, 13.351], [0.387, 3.074, 13.307], [6.347, 2.166, 8.938], [4.578, 7.365, 7.994], [5.369, 8.294, 5.725], [9.338, 4.465, 5.246], [5.953, 9.823, 14.824], [8.583, 6.984, 5.335], [2.973, 9.179, 6.467], [0.293, 4.002, 11.925], [1.333, 9.26, 6.424], [5.412, 1.902, 7.641], [1.681, 1.9, 10.346], [9.041, 8.372, 5.991], [6.22, 1.047, 12.137], [1.845, 1.586, 6.322], [8.636, 8.895, 12.326], [5.596, 4.886, 7.366], [2.621, 2.476, 11.565], [6.37, 9.898, 9.323], [3.397, 1.702, 5.913], [2.96, 2.302, 16.271], [3.217, 5.222, 8.106], [0.969, 8.95, 7.98], [6.674, 5.241, 5.105], [6.916, 8.016, 23.26], [1.776, 2.563, 19.276], [10.872, 6.278, 23.633], [1.804, 6.254, 19.885], [8.495, 9.767, 18.299], [4.513, 2.856, 19.97], [2.814, 9.774, 23.68], [5.619, 9.765, 23.629], [3.133, 4.518, 21.856], [0.413, 4.529, 21.67], [4.537, 9.676, 20.004], [7.396, 1.024, 17.989], [2.815, 6.268, 23.674], [8.389, 1.019, 21.869], [6.915, 1.017, 23.256], [8.061, 9.77, 23.686], [0.687, 4.527, 19.465], [0.42, 1.02, 21.673], [7.423, 4.552, 18.164], [10.865, 2.781, 23.624], [3.139, 1.019, 21.865], [9.954, 8.012, 18.133], [5.67, 8.01, 21.671], [8.391, 8.023, 21.875], [3.58, 9.624, 18.012], [4.672, 7.839, 18.13], [7.054, 9.838, 19.821], [5.662, 4.515, 21.664], [2.809, 2.773, 23.675], [1.819, 9.988, 19.169], [5.882, 1.039, 19.542], [9.931, 0.956, 17.894], [3.385, 2.946, 18.033], [0.421, 8.035, 21.68], [9.942, 4.785, 17.903], [8.385, 4.525, 21.863], [4.253, 6.268, 22.147], [8.056, 2.77, 23.675], [9.503, 6.273, 22.159], [1.665, 4.522, 23.253], [3.265, 6.221, 18.45], [5.668, 1.012, 21.668], [9.802, 9.781, 20.008], [5.618, 6.261, 23.625], [5.985, 8.082, 19.691], [8.966, 9.46, 16.253], [0.77, 8.029, 19.595], [8.5, 6.311, 18.424], [5.614, 2.768, 23.622], [8.097, 6.461, 16.314], [2.772, 9.775, 16.253], [1.671, 8.023, 23.263], [1.666, 1.022, 23.258], [4.494, 6.22, 20.068], [4.254, 9.769, 22.152], [8.061, 6.266, 23.684], [9.499, 2.774, 22.15], [7.359, 8.047, 18.157], [10.871, 9.781, 23.644], [4.249, 2.769, 22.145], [7.01, 2.731, 19.779], [7.364, 0.115, 14.381], [4.016, 6.828, 15.522], [8.454, 2.794, 18.263], [9.79, 2.826, 19.917], [6.911, 4.518, 23.252], [0.564, 1.011, 19.559], [9.507, 9.774, 22.164], [3.14, 8.021, 21.868], [5.933, 4.503, 19.589], [2.133, 7.864, 17.993], [9.812, 6.273, 20.038], [4.085, 7.783, 13.779], [5.942, 7.219, 16.392], [1.825, 2.314, 13.002], [8.189, 5.604, 13.721], [6.222, 8.198, 14.31], [2.677, 0.859, 14.847], [4.673, 4.649, 17.967], [8.198, 0.616, 12.409], [8.614, 7.856, 14.473], [0.73, 8.724, 16.288], [4.369, 1.014, 18.174], [5.705, 9.564, 16.405], [4.505, 10.085, 14.09], [8.73, 2.96, 16.268], [10.515, 7.121, 15.052], [2.131, 4.63, 18.008], [9.299, 1.009, 15.592], [9.527, 4.927, 15.647], [0.647, 10.654, 14.963], [7.028, 6.292, 19.87]]}, "notes_on_the_results": {"known_limit": "Where our DFT code holds a lanthanide's 4f shell in the core, it uses pslibrary's PAW files with an added f projector. That projector was set by agreement with VASP, so a repeat in VASP isn't wholly independent. "}, "run_times": ["melt and quench of 2 cells with the learned potential PET-MAD, 64 runs (164 atoms): 3,252 to 5,712 s each on 4 vCPUs (AMD EPYC, Intel Xeon).", "r²SCAN relaxation in VASP, 128 runs (164 atoms): 1,380 to 11,804 s each on 16 vCPUs (AMD EPYC, Intel Xeon).", "HSE06 single point in VASP, 4 runs (164 atoms): 1,364 to 2,276 s each on 16 vCPUs (AMD EPYC)."]}